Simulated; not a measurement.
{"property": "capture of carriers at a defect's level", "host": "monoclinic HfO₂", "formula": "HfO2", "space_group": "P2_1/c", "defect": "F on a site of O next to In on a site of Hf", "symbol": "F_O–In_Hf", "level": "(-1/-2)", "lies_on": "site 2 of O's 2 kinds (3 Hf at a mean 2.08 Å in the crystal)", "method": "Every value is calculated by DFT, and not measured, in our plane-wave PAW DFT code. Each is under its method's name: the screened hybrid HSE06; DD-r²SCAN, which is r²SCAN with a share of 1/ε∞ = 0.22 of unscreened exact exchange; the middle-range hybrid HISS; or plain r²SCAN, whose gap is too narrow. The cell has 144 sites, on r²SCAN's lattice, with one mean-value k-point and smooth cutoffs centred on 510 eV (HSE06 and HISS) and 570 eV (DD-r²SCAN and r²SCAN). Each charge's start came from a search of many sites, shapes and spins in r²SCAN and HSE06, on an earlier build. HSE06 relaxed those starts. To find two states that a downhill path joins, one charge's structure is then given the other charge and relaxed. Each method relaxed both states at those spins, and followed each along the line through the minima, with closed shells kept unpolarised. Lower electronic states were searched for at both minima's structures, and not at the other points. The points take a looser SCF tolerance than the default, which moved a test's energy by under 0.2 meV. Where the carrier leaves its orbital on the defect, the difference of the two curves is extended as a straight line. Levels have Kumagai and Oba's correction (Phys. Rev. B 89, 195205), and count from that method's own band edges. The ions beyond the cell are added, as a second vibration that a point charge displaces, to the relaxation energies, Huang–Rhys factors, light, barriers and cross-sections. Cross-sections follow Alkauskas, Yan and Van de Walle (Phys. Rev. B 90, 075202), on each method's anharmonic curves. All take HSE06's electron–phonon coupling with the bands within 26 meV of the edge, uncorrected for the cell's charge, and a point charge's Sommerfeld factor at HSE06's harmonic mean mass. That analysis is by our own code. There is no spin–orbit coupling, dispersion term, vibrational entropy or narrowing of the gap by vibrations.", "lab_check": {"result": "This kind missed most of the marks that were set before it was compared with measurements. Only its levels passed. The figures are HSE06's, mostly for Si, Ge and GaN, and no gate oxide or silicon nitride was checked.", "levels": "Passed in HSE06 and DD-r²SCAN, and missed in the other two. 55 of 57 were found, and missed by 0.13 eV on average (10% of the gap), and by up to 0.67. DD-r²SCAN's missed by 0.13, HISS's by 0.18 and r²SCAN's by 0.28. Differences within a host missed by 0.14 eV, which is 90% of their mean size, though those over 0.2 eV had the right sign in 93% of pairs. The only three in oxides (Ga₂O₃ and ZnO) were all about 0.4 eV too shallow (34 to 71% of their depth). HSE06's gaps of GaN and AlN are 8% too narrow, and the other hybrids' 5 to 16% too wide. Oxides' gaps may be further off.", "relaxation_energies": "Missed. 20 were too large by 0.17 eV on average (53% of the measured mean), as an offset and not a factor, and the other hybrids' were larger still. In GaN about 0.07 eV of that comes from how the measured ones are defined. Changes within a host were good to 28%, and those over 0.1 eV had the right sign in 96% of pairs. Ten phonon energies were 37% too low, largely as they leave out the ions beyond the cell.", "light": "Missed. All 16 energies were too low, by 0.45 eV on average (17%; DD-r²SCAN's missed by 12% and HISS's by 11%) and by up to 1.3 in ZnO, though changes over 0.2 eV within a host all had the right sign. Ten widths in GaN were within 11% on average, but their order was unreliable.", "cross_sections": "Missed badly. 30 of 44 got a value. The 16 that release under three times their relaxation energy were off by a median factor of 10, and by up to 10⁵. The other 14 were off by a median factor of about 6,000, and by up to 10¹⁰ or more, nearly all too low, as were all 7 at attractive centres.", "barriers": "Missed. The cross-sections' own had a value for only 11, which missed by 0.02 eV on average, or as much as their size. Of the 16 classical barriers on the curves, 8 were under 0.1 eV, and the rest were 0.12 to 2.3 eV. So a high barrier or a small cross-section here doesn't show that the real capture is slow."}, "known_error": "A random sample, of 69 levels of 25 defects, was repeated in HSE06 in a cell about twice as large, at one k-point. In gaps over 2 eV the levels moved by 0.3% of the gap on average, the relaxation energies by 1.5% of their mean and the barriers by 5% of theirs. In narrower gaps those were 1.3%, 7% and 27%, the last mostly in a few cases. Cross-sections typically moved under twofold, but at worst by over 10⁵ (in Ge). By the later, fuller set of those repeats, about one in nine distances between the minima, and one in seven Huang–Rhys factors, moved by 10% or more. Searching 26 crossings in all coordinates changed their barriers by about 20% of their mean, and lowered 5 by over 0.1 eV. In a small cell, VASP's HSE06 repeated 172 sums of the two relaxation energies to 0.3% of their mean in the wider gaps, and to 0.5% in the narrower. In one more it ended in another electronic state, and was 55% higher. A barrier that rests on an extended curve is rough. Searching 61 defects again, with three times the random moves, found a lower state at 7 of their 183 stable charges (4%).", "definitions": "Q is the mass-weighted distance along the straight line from the higher charge's minimum (x = 0) to the lower's (x = 1). A charge's relaxation energy is its energy at the other's structure above its own minimum. Its phonon energy is from the cell's curvature along Q about that minimum, and its Huang–Rhys factor counts the phonons in its relaxation. A barrier on the curves is the least classical energy at which the two states meet, with the carrier at its band's edge. Tunnelling or a crossing off the line can make a real activation energy far lower, and a repulsive centre's field adds to it. Marcus's is (released − λ)²/4λ, for the mean relaxation energy λ, where the two are within twofold. A capture is inverted if it releases more than the final charge's relaxation energy. Light's energies are vertical ones, between the level and that band's edge. They're given where they lie in the gap and both charges keep the carrier on the defect, and don't show that it glows. A width is at half height, for a Gaussian. It takes one vibration along the line for all those in the cell, and so is narrower than they would give wherever soft and stiff ones both take part. A cross-section is for direct capture by many phonons alone, into one final structure, and is the coefficient over √(3kT/m), with the density-of-states mass. It leaves out capture through excited or hydrogen-like states, other vibrations, Auger capture and light, so a real one can be far larger. The carrier is taken to be in its band, though many oxides trap holes by themselves. A host's atom between the sites, with an empty site beside it, has sometimes just swung aside by about 1 Å, with its bonds whole. A small v is a vacancy.", "notes_with_values_in_HSE06_unless_they_name_another_method": ["In this host HSE06 traps a hole with no defect, about 0.11 eV from its band's edge. So a defect binds one only by as much as its level is deeper than that.", "Some of these results are doubtful; see the notes after them."], "band_gap_eV": {"HSE06": 5.72, "DD-r²SCAN": 6.58, "HISS": 6.58, "r²SCAN": 4.59}, "level_above_valence_band_eV": {"HSE06": 4.64, "DD-r²SCAN": 5.14, "HISS": 5.32}, "distance_between_the_minima_u½Å": {"HSE06": 13.03, "DD-r²SCAN": 12.82, "HISS": 12.85}, "longest_move_of_an_atom_Å": {"HSE06": 1.72, "DD-r²SCAN": 1.72, "HISS": 1.71}, "part_of_each_relaxation_energy_from_ions_beyond_the_cell_eV": 0.28, "states": [{"charge": -1, "net_spin_μB": 1, "structure_in_HSE06": "One F lies on a 3-fold site of O, with 2 Hf at 2.09 to 2.19 Å, 1 In at 2.27 Å and 1 O at 2.37 Å. One In lies on a 7-fold site of Hf, with 6 O at 2.16 to 2.41 Å and 1 F at 2.27 Å. Those two atoms are 2.27 Å apart.", "relaxation_energy_eV": {"HSE06": 2.29, "DD-r²SCAN": 2.3, "HISS": 2.39}, "phonon_energy_meV": {"HSE06": 22, "DD-r²SCAN": 23, "HISS": 22}, "Huang_Rhys_factor": {"HSE06": 94.0, "DD-r²SCAN": 93.0, "HISS": 97.0}}, {"charge": -2, "net_spin_μB": 0, "structure_in_HSE06": "One In lies 0.82 Å from a 7-fold site of Hf, with 4 O at 2.11 to 2.72 Å. A 3-fold site of O is empty, 1.69 Å from the F and 1.36 Å from the In. Those two atoms are 2.79 Å apart.", "relaxation_is_a_rough_one_from_an_extended_curve_in": "HSE06, DD-r²SCAN and HISS", "relaxation_energy_eV": {"HSE06": 1.7, "DD-r²SCAN": 1.77, "HISS": 1.88}, "phonon_energy_meV": {"HSE06": 24, "DD-r²SCAN": 25, "HISS": 25}, "Huang_Rhys_factor": {"HSE06": 62.0, "DD-r²SCAN": 62.0, "HISS": 66.0}}], "electron_capture": {"reaction": "F_O–In_Hf(-1) + e⁻ → F_O–In_Hf(-2)", "centre": "repulsive", "energy_released_eV": {"HSE06": 1.08, "DD-r²SCAN": 1.44, "HISS": 1.26}, "barrier_rests_on_an_extended_curve_in": "HSE06, DD-r²SCAN and HISS", "barrier_on_the_curves_eV": {"DD-r²SCAN": 0.09}, "Marcus's_barrier_eV": {"HSE06": 0.11, "DD-r²SCAN": 0.04, "HISS": 0.09}, "absorbed_light_that_frees_the_carrier_eV": {"HSE06": 3.37, "DD-r²SCAN": 3.74, "HISS": 3.65}, "direct_multiphonon_cross_section_at_300_K_cm²": {"HSE06": 2e-20, "DD-r²SCAN": 1.9e-16, "HISS": 1.4e-20}, "its_range_among_the_hybrids_in_decades": 4.1, "in_HSE06": {"coupling_eV_per_u½Å": 0.018, "coupling_taken_at": "F_O–In_Hf(-2)", "Sommerfeld_factor_at_300_K": 0.009, "coefficient_at_300_K_cm³_per_s": 1.9e-13, "cross_section_cm²": {"150 K": "under 1e-24", "450 K": 1.5e-18}, "its_activation_energy_near_300_K_eV": 0.33}}, "hole_capture": {"reaction": "F_O–In_Hf(-2) + h⁺ → F_O–In_Hf(-1)", "centre": "attractive", "energy_released_eV": {"HSE06": 4.64, "DD-r²SCAN": 5.14, "HISS": 5.32}, "barrier_on_the_curves_eV": {"DD-r²SCAN": "not found, as too few points count", "HISS": "not found, as too few points count"}, "Marcus's_barrier_eV": {"HSE06": 0.87, "DD-r²SCAN": 1.18, "HISS": 1.19}, "emitted_light_eV": {"HSE06": 2.35, "DD-r²SCAN": 2.84, "HISS": 2.93}, "its_width_at_0_K_eV": {"HSE06": 0.45, "DD-r²SCAN": 0.45, "HISS": 0.46}, "doubts_on_the_cross_section": "An attractive centre often captures much faster through its hydrogen-like states.", "direct_multiphonon_cross_section_at_300_K_cm²": {"HSE06": "under 1e-24"}, "in_HSE06": {"coupling_eV_per_u½Å": 0.018, "coupling_taken_at": "F_O–In_Hf(-2)", "Sommerfeld_factor_at_300_K": 30.0}}, "agreement_between_methods": {"the_level_lies": {"in the gap's upper half": "HSE06, DD-r²SCAN and HISS"}, "the_electron's_capture_is": {"not inverted": "HSE06, DD-r²SCAN and HISS"}, "the_hole's_capture_is": {"inverted": "HSE06, DD-r²SCAN and HISS"}, "range_of_λ_among_the_hybrids_as_percent_of_its_mean": 6}, "atoms_in_HSE06": {"orbital_that_takes_the_carrier": "By Löwdin's projections at x = 0.5 and one k-point, which can make like atoms differ, it has 48% on In1 (mostly s) and 6% on O1 (mostly p), and 3% on the half of the atoms that is furthest from the defect.", "bonds_and_near_distances_that_change_most_Å_from_-1_to_-2": ["Hf3–F1 3.867 → 2.515", "O2–In1 2.288 → 3.138", "F1–In1 2.272 → 2.786", "O6–In1 2.379 → 2.819", "O7–In1 2.408 → 2.716", "Hf2–F1 2.186 → 2.333"], "columns": "atom | place at x = 0, in Å from the defect's middle | move to x = 1, in Å | moments at x = 0 and 1, in μB | Bader charges likewise", "nearest_atoms": ["F1 | -0.99 -0.55 -0.13 | 0.23 -1.37 -1.01 | 0.04 0.00 | -0.82 -0.84", "In1 | 0.99 0.55 0.13 | -0.77 -0.33 0.23 | 0.42 0.00 | 1.58 0.97", "Hf1 | -2.06 -2.18 0.61 | 0.12 0.06 -0.04 | 0.01 0.00 | 2.78 2.68", "O1 | -0.25 2.15 0.87 | 0.06 0.08 -0.01 | 0.05 0.00 | -1.33 -1.33", "Hf2 | -1.56 0.13 -2.13 | 0.09 -0.06 0.00 | 0.01 0.00 | 2.77 2.70", "O2 | 2.62 1.72 -0.96 | 0.02 -0.01 -0.01 | 0.03 0.00 | -1.40 -1.38", "O3 | 0.14 1.18 -1.90 | 0.00 0.02 0.12 | 0.04 0.00 | -1.34 -1.33", "O4 | 1.68 -1.06 1.66 | -0.07 0.06 -0.04 | 0.06 0.00 | -1.39 -1.38", "O5 | -3.10 -1.06 -1.07 | 0.05 0.07 0.02 | 0.00 0.00 | -1.41 -1.43", "O6 | 2.16 1.66 1.88 | -0.04 -0.02 -0.01 | 0.03 0.00 | -1.40 -1.39", "O7 | 2.14 -1.14 -1.14 | -0.07 0.03 0.02 | 0.04 0.00 | -1.39 -1.38", "O8 | -1.23 -1.42 2.43 | 0.00 -0.06 0.07 | 0.00 0.00 | -1.37 -1.39", "O9 | -0.38 -1.43 -2.72 | 0.23 0.34 -0.43 | 0.00 0.00 | -1.37 -1.33", "Hf3 | 1.37 -2.51 -2.48 | -0.08 0.06 -0.01 | 0.02 0.00 | 2.76 2.78"]}, "curves_in_HSE06": {"columns": "x | Q in u½Å | the cell's energy in eV above its own minimum, of F_O–In_Hf(-1) | of F_O–In_Hf(-2). Brackets mark a point that the curve leaves out, as one charge's electrons are changing their state there or before it, and a dash one that wasn't obtained.", "points": ["-0.44 | -5.76 | 2.620 | (4.034)", "-0.33 | -4.34 | 1.415 | (2.815)", "-0.23 | -2.95 | 0.619 | (2.003)", "-0.13 | -1.65 | 0.183 | (1.547)", "0.00 | 0.00 | 0.000 | (1.325)", "0.10 | 1.30 | 0.093 | (1.360)", "0.20 | 2.61 | 0.326 | 1.492", "0.30 | 3.91 | 0.621 | 1.627", "0.40 | 5.21 | 0.899 | 1.669", "0.50 | 6.51 | 1.101 | 1.547", "0.60 | 7.82 | 1.214 | 1.251", "0.70 | 9.12 | 1.283 | 0.842", "0.80 | 10.42 | 1.389 | 0.428", "0.90 | 11.72 | 1.611 | 0.118", "1.00 | 13.03 | 2.009 | 0.000", "1.11 | 14.48 | 2.708 | 0.165", "1.21 | 15.77 | 3.579 | 0.616", "1.31 | 17.09 | 4.746 | 1.422", "1.41 | 18.39 | (6.095) | 2.633"]}, "host_crystal": {"primitive_cell_Å": ["5.1136 0.0000 -0.0068", "0.0000 5.1816 0.0000", "-0.8647 0.0000 5.2237"], "supercell_matrix": [[-1, 2, -1], [1, 2, 1], [2, -1, -1]], "nearest_image_Å": 12.4, "means_over_directions_in_r²SCAN": {"optical_permittivity": 4.55, "static_permittivity": 17.6, "mean_longitudinal_optical_phonon_meV": 83}, "masses_of_one_band_and_valley_in_HSE06": {"electron": {"density_of_states": 1.6, "harmonic_mean": 1.3}, "hole": {"density_of_states": 3.1, "harmonic_mean": 2.7}}}, "notes_on_the_results": {"notes_with_values_in_HSE06_unless_they_name_another_method": ["This F_O–In_Hf(-1) lies 0.17 eV above the lowest that was found at that charge, and so is metastable. The level between the two charges' lowest states is at 4.82 eV from the valence band's edge.", "F_O–In_Hf(-1) is never the lowest charge (a negative U), by at least 0.45 eV: 0 and -2 are equal at 5.26 eV from the valence band's edge.", "In F_O–In_Hf(-2), F has left its site.", "In HSE06, DD-r²SCAN and HISS a curve has a hump between the minima, so the straight line is a poor path, and its barriers, phonon energies and cross-sections may be far off.", "In r²SCAN a carrier spread over the cell on relaxing, so there are no values."]}, "run_times": ["HSE06 relaxation and search for lower electronic states in our DFT code, 4 runs (144 atoms): 36 to 49 s each on one H100.", "HSE06 in our DFT code: both charges' relaxations, the points of both curves, and the searches for lower electronic states (144 atoms): 352 s on one H100.", "HSE06 relaxation of the perfect supercell, and band edges in the primitive cell, in our DFT code (144 atoms): 19 s on one H200.", "HSE06 electron–phonon couplings with the band edges in our DFT code (144 atoms): 152 s on one H100.", "DD-r²SCAN in our DFT code: both charges' relaxations, the points of both curves, and the searches for lower electronic states (144 atoms): 422 s on one H100.", "DD-r²SCAN relaxation of the perfect supercell, and band edges in the primitive cell, in our DFT code (144 atoms): 26 s on one H200.", "HISS in our DFT code: both charges' relaxations, the points of both curves, and the searches for lower electronic states (144 atoms): 520 s on one H100.", "HISS relaxation of the perfect supercell, and band edges in the primitive cell, in our DFT code (144 atoms): 49 s on one H200.", "r²SCAN in our DFT code: both charges' relaxations, the points of both curves, and the searches for lower electronic states (144 atoms): 1,952 s on 32 vCPUs (AMD EPYC 9755).", "r²SCAN relaxation of the perfect supercell, and band edges in the primitive cell, in our DFT code (144 atoms): 21 s on 32 vCPUs (AMD EPYC)."]}